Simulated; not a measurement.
{"formula": "CrCo3Ni4", "space_group": "I4/mmm", "property": "Bader charges", "method": {"name": "r²SCAN, with Bader's analysis of the density", "program": "our DFT code", "known_error": "In our tests on over 100 crystals, our DFT code's and VASP's mean charges of an element differed by 0.01 e in the median, and by about 0.3 e at most, in perchlorates, where our DFT code's match a calculation with all the electrons."}, "notes": ["Sites are numbered by element in the order of the structure's list, and are given only where an element's atoms differ by 0.05 e or more.", "A Bader charge is not an oxidation state: in a salt it's usually smaller, and in an alloy it also counts how the atoms share the space.", "Our own script averages the atoms' charges, and gives any maximum of the density on a bond between two like atoms of a non-metal or metalloid to those atoms.", "Electrons between the atoms, as in an electride, count as an atom's unless the density has a maximum there.", "The remaining notes are on the crystal's structure and ground state.", "r²SCAN puts the magnetic metals Cr, Fe and Co too low in energy beside many of their compounds, so one that has been made can seem unstable, most of all where that element is among its competing phases.", "r²SCAN can give a metal moments that are too large, or that the real one lacks, and can choose the wrong order."], "values": {"mean_charges_e": {"Cr": 0.8, "Co": 0.07, "Ni": -0.25}, "charges_of_unlike_sites_e": {"Co1": -0.08, "Co2": 0.14}, "mean_basin_volumes_Å3": {"Cr": 9.6, "Co": 10.7, "Ni": 11.2}}, "structure": {"cell": {"a": 3.463, "c": 14.409}, "sites": [["Cr", "2a", 0, 0, 0], ["Co", "2b", 0, 0, 0.5], ["Co", "4e", 0, 0, 0.2505], ["Ni", "8g", 0, 0.5, 0.1262]], "relaxed_in": "r²SCAN", "starting_structure": "a calculated one from the Alexandria database"}, "ground_state": {"method": "r²SCAN", "program": "our DFT code", "energy_above_hull_meV_per_atom": 73, "magnetic_order": "ferromagnetic"}, "run_times": {"this_property": ["Our DFT code, r²SCAN single point with Bader charges (8 atoms, 1,125 k-points, spin-polarised): 2.4 min on 4 vCPUs (AMD EPYC)."]}}